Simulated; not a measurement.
{"formula": "Gd4Sb3", "space_group": "I-43d", "property": "Mössbauer parameters", "of": {"nucleus": "121Sb"}, "method": {"name": "r²SCAN+rVV10", "program": "dft", "known_error": "In our tests its isomer shifts missed 16 measured ones by 0.5 mm/s on average, and its quadrupole couplings missed 83 measured ones of various elements, three of them Sb's, by 10% in the median."}, "notes": ["The parameters are for atoms at rest. Velocities are for the γ ray of 37.13 keV. The coupling is eQVzz, for the ground level's tabulated quadrupole moment Q of −543 mb (Stone, IAEA, INDC(NDS)-0833, 2021).", "The hyperfine field rests on the calculated magnetic order, leaves out its orbital and dipolar parts, and isn't given as a value. At Sb in Pd₂MnSb it was 15% too large (Phys. Rev. C 13, OSTI 7362589).", "The isomer shift is against InSb, from the density at the nucleus by a straight line that is fitted to the measured shifts of 16 sites. In our tests that line put InSb itself at +0.47 mm/s, and not at zero. How well it ranks similar crystals hasn't been tested.", "Spin–orbit coupling is left out, which can move the gradients at and beside Gd and Sb. In our tests it moved some heavy elements' by next to nothing, and Bi's in Bi₂Se₃ by over half.", "The gradients are those of the magnetic state, whose order, uneven filling of the orbitals or slight distortion can give a site a gradient or an asymmetry that the structure's symmetry forbids."], "caution": "The crystal's structure or ground state is in some doubt; see the notes after the results.", "structure": {"cell": {"a": 9.265}, "sites": [["Gd", "16c", 0.0735, 0.0735, 0.0735], ["Sb", "12a", 0.375, 0, 0.25]], "relaxed_in": "r²SCAN+rVV10", "starting_structure": "a calculated one from the Materials Project"}, "values": {"sites": {"Sb": {"isomer_shift_mm_per_s": 1.61, "quadrupole_coupling_mm_per_s": -2.95, "Vzz_1e21_V_per_m2": 6.72, "asymmetry": 0, "Vzz_axis": "along ⟨100⟩", "contact_hyperfine_field_T": null}}}, "ground_state": {"method": "r²SCAN+rVV10", "program": "dft", "energy_above_hull_meV_per_atom": 0, "magnetic_order": "ferromagnetic"}, "notes_on_the_results": {"notes": ["At Sb the calculation gives a contact hyperfine field of −33.7 T, counted as positive along the crystal's net spin moment.", "By Löwdin's projections, Sb's valence shell holds 1.49 s and 3.84 p electrons, of which the p orbital along the axis of Vzz holds 1.26 electrons, and the two across it 1.29 each on average. These counts move charge from anions to cations, so they compare only between sites with like neighbours, and to about 0.03 electron. In our tests an imbalance of under 0.2 electron followed the gradient poorly. In a few test crystals an s electron was worth about −19 mm/s of shift, and a p electron +1.", "The remaining notes are on the crystal's structure and ground state.", "The ground state's bands, in r²SCAN+rVV10, touch or overlap only slightly, and that functional can close a real gap.", "r²SCAN+rVV10 can choose the wrong magnetic order in a metal."]}, "run_times": {"this_property": ["r²SCAN+rVV10 single point with electric field gradients, 2 runs (14 atoms, spin-polarised): 66 s (6×6×6 k-mesh) and 93 s (8×8×8 k-mesh) on 16 vCPUs (AMD EPYC).", "r²SCAN+rVV10 single point (14 atoms, 6×6×6 k-mesh, spin-polarised): 80 s on 16 vCPUs (AMD EPYC).", "Together these used 64 vCPU-minutes."]}}